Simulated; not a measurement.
{"series": "The intrinsic stacking fault on (1 1 1) in zinc-blende BAs, by biaxial strain", "what_changes": "the biaxial strain", "about": "These values are gathered from the members' own records, and the series may have further members that aren't given here. A pair of members is compared in the methods that have both. The methods disagree on it if two put it in opposite orders, each by more than any stated margin, and it's otherwise too close to tell if one is within that margin. Signs are counted likewise. A percentage is null where the mean size is within the margin. Agreement between methods doesn't show that they're right.", "quantities": [{"quantity": "the fault's energy, in mJ/m²", "methods_and_checks": [{"for": ["−2% of biaxial strain", "+2% of biaxial strain"], "about": "r²SCAN relaxed a member in the DFT code, with plane waves and PAW, and any other functional is a single point on that structure, scaled to its own volume but for HSE06 and TASK. The strain lies in the fault's plane, and the crystal is free along the normal. Against measured intrinsic, I2 and single Shockley faults in 20 semiconductors, the median error was 10% (6 mJ/m²) in r²SCAN, 11% in HSE06, 18% in PBEsol and 29% in LDA. r²SCAN missed by a factor of 1.7 to 4.6 in ZnO, where it was low, and in GaN, InN, BeO, ZnS and ZnSe, where it was high. Other stackings' energies weren't checked. The effect of strain or of carriers hasn't been checked against measurements."}, {"for": ["none"], "about": "r²SCAN relaxed a member in the DFT code, with plane waves and PAW, and any other functional is a single point on that structure, scaled to its own volume but for HSE06 and TASK. Against measured intrinsic, I2 and single Shockley faults in 20 semiconductors, the median error was 10% (6 mJ/m²) in r²SCAN, 11% in HSE06, 18% in PBEsol and 29% in LDA. r²SCAN missed by a factor of 1.7 to 4.6 in ZnO, where it was low, and in GaN, InN, BeO, ZnS and ZnSe, where it was high. Other stackings' energies weren't checked."}], "members": [{"member": "−2% of biaxial strain", "r2SCAN": 14.7, "HSE06": 11.2, "PBEsol": -13.4, "LDA": -15.7}, {"member": "none", "r2SCAN": 58.8, "HSE06": 54.0, "PBEsol": 30.5, "LDA": 30.4}, {"member": "+2% of biaxial strain", "r2SCAN": 102.0, "HSE06": 95.9, "PBEsol": 73.7, "LDA": 76.0}], "agreement": {"margin": 2.0, "all methods": {"on_each_member's_sign": {"agree": 2, "disagree": 1}, "on_each_pair's_order": {"agree": 3, "disagree": 0}}, "HSE06 against r2SCAN": {"on_each_member's_sign": {"agree": 3, "disagree": 0}, "on_each_pair's_order": {"agree": 3, "disagree": 0}, "mean_difference": -4.8, "mean_absolute_difference_as_percent_of_the_mean_size": 8.2, "mean_absolute_difference_in_changes_between_members_as_percent_of_their_mean_size": 3.0}, "PBEsol against r2SCAN": {"on_each_member's_sign": {"agree": 2, "disagree": 1}, "on_each_pair's_order": {"agree": 3, "disagree": 0}, "mean_difference": -28.2, "mean_absolute_difference_as_percent_of_the_mean_size": 48.3, "mean_absolute_difference_in_changes_between_members_as_percent_of_their_mean_size": 0.2}, "LDA against r2SCAN": {"on_each_member's_sign": {"agree": 2, "disagree": 1}, "on_each_pair's_order": {"agree": 3, "disagree": 0}, "mean_difference": -28.3, "mean_absolute_difference_as_percent_of_the_mean_size": 48.3, "mean_absolute_difference_in_changes_between_members_as_percent_of_their_mean_size": 5.0}}}, {"quantity": "the narrowing of the gap in the repeated cell, in eV", "methods_and_checks": [{"for": ["−2% of biaxial strain", "+2% of biaxial strain"], "about": "Repeating the fault confines an edge that it doesn't bind, which lessens a narrowing or makes it negative. A lone fault has no such part. r²SCAN relaxed a member in the DFT code, with plane waves and PAW, and any other functional is a single point on that structure, scaled to its own volume but for HSE06 and TASK. Against 12 measured falls of an exciton's energy at stacking faults, HSE06's narrowing had a median error of 23% (0.03 eV). It was within 15% for six of seven faults in 4H-SiC and 78% too large for the (4,1) fault, and 31 to 52% too small in GaN, ZnO and GaAs. Other boundaries' levels weren't checked. Cells half as long again moved five narrowings by 0.02 eV (14%) on average, and more than doubled 3C-SiC's, which is polar. The effect of strain or of carriers hasn't been checked against measurements."}, {"for": ["none"], "about": "Repeating the fault confines an edge that it doesn't bind, which lessens a narrowing or makes it negative. A lone fault has no such part. r²SCAN relaxed a member in the DFT code, with plane waves and PAW, and any other functional is a single point on that structure, scaled to its own volume but for HSE06 and TASK. Against 12 measured falls of an exciton's energy at stacking faults, HSE06's narrowing had a median error of 23% (0.03 eV). It was within 15% for six of seven faults in 4H-SiC and 78% too large for the (4,1) fault, and 31 to 52% too small in GaN, ZnO and GaAs. Other boundaries' levels weren't checked. Cells half as long again moved five narrowings by 0.02 eV (14%) on average, and more than doubled 3C-SiC's, which is polar."}], "members": [{"member": "−2% of biaxial strain", "HSE06": 0.002, "r2SCAN": 0.001, "TASK": 0.001}, {"member": "none", "HSE06": 0.016, "r2SCAN": 0.016, "TASK": 0.015}, {"member": "+2% of biaxial strain", "HSE06": -0.027, "r2SCAN": -0.023, "TASK": -0.031}], "agreement": {"margin": 0.01, "all methods": {"on_each_member's_sign": {"agree": 2, "disagree": 0, "too_close_to_tell": 1}, "on_each_pair's_order": {"agree": 3, "disagree": 0}}, "r2SCAN against HSE06": {"on_each_member's_sign": {"agree": 2, "disagree": 0, "too_close_to_tell": 1}, "on_each_pair's_order": {"agree": 3, "disagree": 0}, "mean_difference": 0.001, "mean_absolute_difference_as_percent_of_the_mean_size": 11.1, "mean_absolute_difference_in_changes_between_members_as_percent_of_their_mean_size": 11.6}, "TASK against HSE06": {"on_each_member's_sign": {"agree": 2, "disagree": 0, "too_close_to_tell": 1}, "on_each_pair's_order": {"agree": 3, "disagree": 0}, "mean_difference": -0.002, "mean_absolute_difference_as_percent_of_the_mean_size": 13.3, "mean_absolute_difference_in_changes_between_members_as_percent_of_their_mean_size": 7.0}}}]}